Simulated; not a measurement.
{"formula": "Na2CrH2F8", "space_group": "C2/m", "property": "magnetocrystalline anisotropy and orbital moments", "method": {"name": "r²SCAN with spin–orbit coupling, in the projected form, by second variation", "program": "dft", "known_error": "Our tests hardly cover such a crystal, and so don't give its error. r²SCAN has no unique form for spins that can tilt. On 60 random magnets with small cells, in the DFT code but with older PAW data and coarser k-meshes, the spin–orbit part in its multicollinear form, which we trust less, differed from the projected form's by a median of 21%, and had the other sign for 6. In the projected form, second variation came within 10% of self-consistent runs for 56 of the 58 of those that had both."}, "notes": ["These values belong to the calculated collinear order, which may well not be the real one, and another order would have others.", "The anisotropy is for 0 K, and includes the dipolar energy. We haven't tested the orbital moments against measurements.", "The remaining notes are on the crystal's structure and ground state.", "In our tests on five chlorides and bromides, the gap in r²SCAN with a U was up to 1.5 eV too narrow. We have tested no fluoride, whose gap may be several eV too narrow.", "r²SCAN+U can choose the wrong magnetic order, or give one to a crystal that really has none."], "caution": "Some of these results are doubtful; see the notes after them.", "structure": {"cell": {"a": 7.347, "b": 7.891, "c": 5.361, "beta": 115.1}, "sites": [["Na", "4g", 0, 0.2622, 0], ["Cr", "2c", 0, 0, 0.5], ["H", "4i", 0.3446, 0, 0.2768], ["F", "4i", 0.142, 0, 0.2784], ["F", "4i", 0.4577, 0, 0.2298], ["F", "8j", 0.1606, 0.1618, 0.7236]], "relaxed_in": "r²SCAN+U (U = 1 eV on Cr)", "starting_structure": "a calculated one from the Materials Project"}, "values": {"anisotropy_constant_MJ_per_m3": 0.0028, "anisotropy_energy_meV_per_magnetic_atom": 0.0025, "hard_axis": "[2 0 −3]", "direction_is_clear_of_the_known_error": false, "spin_magnetisation_T": 0.17, "orbital_moments_μB": {"spins along [304]": {"Cr": -0.041}, "spins along b": {"Cr": -0.041}}}, "ground_state": {"method": "r²SCAN+U", "program": "dft", "energy_above_hull_meV_per_atom": 0, "magnetic_order": "ferromagnetic", "kind_of_order_is_decided_in_this_method": false}, "notes_on_the_results": {"notes": ["These values may be far off, even in sign, since it is an insulator whose Cr has 2 of one spin's d orbitals, and none of the other's, over 80% full.", "Spin–orbit coupling is added to the collinear state by second variation. In r²SCAN the spin moments within atomic spheres are Cr 1.61 μB. This calculation leaves out the U, so its moments and gap differ from the ground state's. Without spin–orbit coupling, and on a rough k-mesh, the gap is about 1.1 eV.", "The easiest direction comes out as [304]. Spins along b cost 0.0025 meV per magnetic atom more, and along [2 0 −3], the hardest, 0.3766. The barrier between the first two is K = 0.003 MJ/m³. K is less than semilocal functionals usually miss by in an insulator, so which direction is easier isn't settled.", "In meV per magnetic atom, the energy along b less that along [304] is made of +0.0030 from spin–orbit coupling in second variation and −0.0005 from the dipolar fields between the atoms (without a sample's shape). Half the change in each element's spin–orbit energy is Na +0.0000, Cr +0.0027, H +0.0000, F +0.0004. That splits what two elements cause together equally between them, and would add up to the first part if second order were exact.", "Orbital moments are means over a site's atoms, projected on orthogonalised (Löwdin) atomic orbitals, in second variation, and positive where parallel to the atom's spin.", "The anisotropy field 2|K|/M would be 0.043 T and the hardness 0.36, but no field, magnetic hardness or energy product is given as a value, since K's sign isn't settled.", "The dipolar part is summed over the spin density of the run without spin–orbit coupling. It leaves out each atom's field on itself, taking an atom to be all the points that lie nearest to it. With touching spheres as the atoms, it would be −0.0004 meV per magnetic atom, in place of −0.0005.", "In its projected form, r²SCAN sees the spin density only along the direction that is being tested, so a tilt of the spins away from that direction has no exchange field.", "The finest k-mesh has 600 points, with a smearing of 0.05 eV. The directions are compared by their free energies at that smearing. The PAW data and the cutoff, of 627 eV, are the defaults of the DFT code.", "The remaining notes are on the crystal's structure and ground state.", "The magnetic order is undecided, since the lowest states are too close to rank with confidence.", "The gap depends on the order: in r²SCAN+U and on the same k-points, another state, with opposed spins and no net moment, has a gap that is 0.07 eV wider."]}, "run_times": {"this_property": ["r²SCAN single point (13 atoms, 75 k-points, spin-polarised): 34 s on 4 vCPUs (Intel Xeon).", "NumPy and SciPy, dipolar sum over the spin density: 15 s on 4 vCPUs (Intel Xeon).", "r²SCAN single point with force-theorem magnetic anisotropy, continued from the converged state (13 atoms, 75 k-points, 600-point k-mesh for the non-self-consistent bands, spin-polarised): 3.6 min on 4 vCPUs (Intel Xeon).", "Together these used 18 vCPU-minutes."]}}